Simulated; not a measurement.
{"step": "AlH(N(CH3)2)* → Al(N(CH3)2)* + H*", "face": "CoAl(110)", "about": "Part of a network of reactions for the thermal atomic layer deposition of CoAl on itself. The slab was cut from the crystal at rev-vdW-DF2's lattice (a = 2.839 Å), and is 6.2 Å thick, with its lowest 50% of atoms held and Al and Co outermost. It's the face that NiAl and RhAl have lowest in rev-vdW-DF2, and its surface energy is 5% above that of CoAl's own lowest, (210), at the middle of the film's range of chemical potentials. In rev-vdW-DF2's tests of this slab with Cl, CO and an adatom, a finer k-mesh than the energies' moved an energy of adsorption by up to 0.02 eV (0.8%), a wider cell (where the site was the same) by 0.006 eV (0.3%), and more held layers by 0.04 eV (1.9%), where the percentages are of those energies' mean size. The clean slab has no moment in rev-vdW-DF2, but r²SCAN+rVV10 has a magnetic state that is 41 meV an atom lower, which isn't used.", "method": "Plane-wave PAW DFT in our DFT code. rev-vdW-DF2 made the structures and vibrations, from starts that learned potentials proposed, and r²SCAN+rVV10, optB88-vdW and RPBE are single points on those structures. optB88-vdW is close kin to rev-vdW-DF2, so their agreement shows little, and RPBE has no dispersion, so it binds large fragments too weakly. A star marks what is adsorbed. Each fragment is alone in its cell on a clean face, where a film that grows is crowded and rough. Energies are electronic, with no zero-point energy unless they say so. The slab is Al32Co32, with its lowest 32 atoms held, in a cell of 0.91 nm² by 25 Å, with a dipole correction. Its k-mesh is 2×2 shifted for structures and 3×3 shifted for energies, which are extrapolated from a Gaussian smearing of 0.2 eV. Each energy had a search for lower electronic states. rev-vdW-DF2's also tested for a magnet, and the other methods have spin only where it found one. Wavenumbers are with the slab held still, so by the reduced mass the stretch of a bond to one of its atoms is too low, by up to about half where that atom is much the lighter. Reactants and products are each at their lowest found, and apart, from runs that aren't among those timed here. Atoms count as bonded within 1.22 times the sum of their covalent radii plus 0.1 Å, and hollows of different stacking aren't told apart.", "search": "The learned potential PET-MAD began 18 scans and 40 guesses with the bonds half made, and refined the lowest, which it also tried at 24 other places. Another learned potential climbed from 32 copies of the lowest tops. DFT tried 1 of the lowest paths, and a lower one may exist. Moves between sites and conformers are taken to be faster than the step. One calculator jumped between all these structures, which is the likely cause of any warning on its trajectory's energy.", "known_errors": ["Against 15 barriers of small molecules on Ru, Rh, Ir and NiAl, derived from measurements (three are those of functionals that match molecular beams, one of them RPBE), the mean absolute error was 0.41 eV (46% of the mean size) in rev-vdW-DF2, 0.50 (55%) in r²SCAN+rVV10, 0.35 (39%) in optB88-vdW and 0.16 (18%) in RPBE. On average rev-vdW-DF2 put the 7 from the gas 0.56 eV (77%) too low, the 5 splittings on the surface 0.29 eV (31%) too low and the 3 recombinations 0.28 eV (22%) too high. In rev-vdW-DF2, 29 differences between them of over 0.2 eV (0.87 on average) were 58% off, and 86% had the right sign. So rev-vdW-DF2 missed our pass mark (0.2 eV and 25%, with differences under 50% off and 85% right in sign). RPBE met it. Trends between faces are barely tested. No measured case had a halogen, a precursor or a large ligand, or was on Mo or a silicide.", "In all 26 whole reactions that were checked against tabulated enthalpies (of metal halides, carbonyls and RuO₄), all four methods put the way from the gaseous precursor to the film too far uphill, by a mean 1.6 to 1.9 eV a molecule (47% to 57% of the mean size). Their spread doesn't show this error, and how it's shared among the steps is unknown.", "A random 162 steps were searched again on PET-MAD alone, about three times as hard and from another seed. In rev-vdW-DF2 its top was over 0.1 eV lower (about 14% of a typical barrier) in 24, and that much higher in 11. Only 10 of the lower ones were converged saddles that lead to the products, and those were at most 0.5 eV lower.", "As a test of the program alone, VASP made r²SCAN+rVV10 single points on the same structures for 1099 steps of smaller fragments without spin. Its barriers differed from our DFT code's by a mean 0.004 eV (0.6% of their mean size), and by at most 0.03."], "outcome": "The top is a saddle that was converged on DFT's forces, with a negative curvature along its mode. DFT relaxations from its two sides gave the structures before and after it. Those could stop at 0.05 eV/Å, so either may be a shelf and no true minimum.", "top_above_the_reactants_eV": {"rev-vdW-DF2": 0.03, "r²SCAN+rVV10": 0.04, "optB88-vdW": 0.04, "RPBE": 0.03, "range": "0.01 eV, of values near zero (0.01 eV without RPBE)"}, "reaction_energy_eV": {"rev-vdW-DF2": -0.13, "r²SCAN+rVV10": -0.1, "optB88-vdW": -0.11, "RPBE": -0.12, "range": "0.03 eV, 26% of their mean size (0.03 eV without RPBE)", "signs": "agree"}, "rates": {"about": "By transition-state theory, at kT/h over the highest in free energy of the top and the two sides, with no tunnelling, diffusion or count of equivalent paths. Where two fragments meet, a constant is per site, and is to be multiplied by both coverages. The adsorbate's atoms vibrate harmonically on a rigid slab, with imaginary modes and those under 50 cm⁻¹ raised to that, which understates the entropy of what is loosely bound.", "°C": [200, 300, 400], "forward": "In every method its free energy only falls, so it's at the theory's ceiling of kT/h, about 1e13 per s.", "backward": {"rev-vdW-DF2_zero_point_change_to_the_top_eV": -0.03, "rev-vdW-DF2_prefactor_over_the_top_at_300_°C_per_s": "1.2e+13", "log10_rate_constant_per_s": {"rev-vdW-DF2": [11.4, 11.8, 12.0], "r²SCAN+rVV10": [11.7, 12.0, 12.3], "optB88-vdW": [11.6, 12.0, 12.2], "RPBE": [11.5, 11.8, 12.1], "range": [0.3, 0.2, 0.3], "range_without_RPBE": [0.3, 0.2, 0.3]}}}, "in_rev-vdW-DF2": {"apart": {"AlH(N(CH3)2)*": "Al to 2 Al and 2 Co; H to 1 Co", "Al(N(CH3)2)*": "Al to 2 Al and 2 Co", "H*": "H to 2 Co"}, "along_the_path": {"before": {"eV_against_the_top_on_the_structures_mesh": -0.03, "parting_Al1–H11_Å": 1.96, "bonded": "Al to 2 Al and 2 Co; H to 1 Co"}, "top": {"eV_against_the_top_on_the_structures_mesh": 0.0, "parting_Al1–H11_Å": 2.31, "bonded": "Al to 2 Al and 2 Co; H to 1 Co"}, "after": {"eV_against_the_top_on_the_structures_mesh": -0.15, "parting_Al1–H11_Å": 3.02, "bonded": "Al to 2 Al and 2 Co; H to 2 Co"}}, "at_the_top": {"bonds_to_the_slab_Å": {"Al1–Co(s)": [2.33, 2.36], "Al1–Al(s)": [2.76, 2.77], "H11–Co(s)": [1.53]}, "own_bonds_Å": {"Al1–N6": 1.78, "C2–N6": 1.46, "N6–C7": 1.45}, "bader_charge_e": 0.67, "bader_charges_e": {"Al1": 1.7, "C2": 0.35, "N6": -1.42, "C7": 0.36}, "work_function_eV": {"clean": 5.0, "with_it": 4.43}, "d_band_centre_of_the_bonded_atoms_when_clean_eV": -0.72, "largest_move_of_a_slab_atom_Å": 0.12, "wavenumbers_cm-1": "398i 30 40 55 135 150 177 180 214 234 260 285 383 656 977 1054 1074 1121 1154 1261 1396 1420 1421 1429 1448 1468 1752 2870 2875 2901 2911 2985 2993", "structure_Å": "Al1 0.00 0.00 1.74; C2 -0.67 -0.91 4.34; H3 -1.21 -1.64 3.71; H4 -1.42 -0.42 5.00; H5 0.02 -1.47 5.00; N6 0.03 0.06 3.53; C7 0.75 1.05 4.31; H8 0.07 1.62 4.97; H9 1.51 0.57 4.96; H10 1.28 1.77 3.66; H11 1.15 1.94 1.23; Al(s) -1.69 1.21 -0.08; Al(s) 1.70 -1.19 -0.08; Co(s) 0.86 1.21 -0.09; Co(s) -0.79 -1.11 -0.15"}}, "run_times": ["a search for a fragment's poses with the learned potential PET-MAD (75 atoms): 748 s on 16 vCPUs (AMD EPYC).", "a search for a step's saddles with the learned potential PET-MAD (75 atoms): 439 s on 16 vCPUs (AMD EPYC).", "rev-vdW-DF2 search for a saddle and its ends in our DFT code, with the learned potential PET-MAD choosing the steps (75 atoms): 195 s on 16 vCPUs (AMD EPYC).", "rev-vdW-DF2 relaxation of a slab in our DFT code (64 atoms): 17 s on 16 vCPUs (AMD EPYC).", "rev-vdW-DF2 single point on a slab in our DFT code, with a search for lower electronic states, 3 runs (64 to 75 atoms): 11 to 434 s each on 16 vCPUs (AMD EPYC).", "r²SCAN+rVV10 single point on a slab in our DFT code, with a search for lower electronic states, 2 runs (64 to 75 atoms): 66 to 154 s each on 16 vCPUs (AMD EPYC).", "optB88-vdW single point on a slab in our DFT code, with a search for lower electronic states, 2 runs (64 to 75 atoms): 23 to 50 s each on 16 vCPUs (AMD EPYC).", "RPBE single point on a slab in our DFT code, with a search for lower electronic states, 2 runs (64 to 75 atoms): 18 to 38 s each on 16 vCPUs (AMD EPYC).", "searches for saddles and their ends with a learned potential, and not DFT (75 atoms): 19 s on one shared H100.", "rev-vdW-DF2 force constants of an adsorbate by finite differences in our DFT code, 2 runs (75 atoms): 405 to 473 s each on 16 vCPUs (AMD EPYC)."]}